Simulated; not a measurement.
{"formula": "KPbYCl6", "space_group": "P-31c", "property": "spin–orbit splittings at the band edges", "method": {"name": "r²SCAN with spin–orbit coupling", "program": "dft", "known_error": "In our tests on 11 semiconductors with no atom heavier than tellurium, r²SCAN's split-off energies were typically 5% under the measured ones (in Carrier and Wei, arXiv:cond-mat/0403409), while its gaps are usually too narrow, and its spin splittings have had only one test against measurement (Sakano et al., arXiv:1205.3005)."}, "notes": ["The bands, and so the gap, were made self-consistent with spin–orbit coupling, with no atom moved.", "The crystal has an inversion, which with time reversal keeps every level twofold, so no band's spins are split.", "The ground state's gap with the coupling is from another run, whose band edges were sought in another way.", "Coordinates of k are in the reciprocal axes of the conventional cell.", "The remaining notes are on the crystal's structure and ground state.", "The gap of a halide in r²SCAN+rVV10 is typically 25 to 35% too narrow, by our tests.", "With spin–orbit coupling a gap in r²SCAN+rVV10 is usually too narrow, so it needn't be nearer the real one than the gap without."], "values": {"r²SCAN_gap_without_the_coupling_eV": 5.0, "r²SCAN_gap_with_the_coupling_eV": 4.2, "valence_top_at": "near k = (0.37, −0.17, 0.08)", "conduction_bottom_at": "near k = (0.33, 0.33, 0.33)", "valence_spin_splitting_meV": 0, "valence_spin_splitting_coefficient_α_eV_Å": 0, "conduction_spin_splitting_meV": 0, "conduction_spin_splitting_coefficient_α_eV_Å": 0}, "structure": {"cell": {"a": 7.247, "c": 12.547}, "sites": [["K", "2b", 0, 0, 0], ["Pb", "2c", "1/3", "2/3", 0.25], ["Y", "2d", "2/3", "1/3", 0.25], ["Cl", "12i", 0.0256, 0.3758, 0.63]], "relaxed_in": "r²SCAN+rVV10", "starting_structure": "a calculated one from the Alexandria database"}, "ground_state": {"method": "r²SCAN+rVV10", "program": "dft", "energy_above_hull_meV_per_atom": 44, "magnetic_order": "none"}, "notes_on_the_results": {"notes": ["Without the coupling, neither edge is a threefold level that lies clear of the other bands, so no split-off energy is given."]}, "run_times": {"this_property": ["r²SCAN single point, 2 runs (18 atoms): 18 s (32 k-points) and 27 s (75 k-points) on 4 vCPUs (Intel Xeon).", "r²SCAN single point with band energies, 3 runs (18 atoms, 32 k-points): from 8 s (bands at 21 k-points) to 10 s (bands at 27 k-points) on 16 vCPUs (Intel Xeon), summing to 28 s.", "r²SCAN+SOC single point with band energies (18 atoms, 32 k-points, with a search for the band edges over many further k-points): 38 s on 16 vCPUs (Intel Xeon).", "Together these used 21 vCPU-minutes."]}}